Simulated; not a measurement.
{"formula": "CuGaSe2", "space_group": "I-42d", "property": "relaxed structure and ground state", "method": {"name": "optB86b-vdW", "program": "VASP 6.6.1", "in_general": "The crystal is relaxed with density functional theory in VASP, a plane-wave PAW code, using optB86b-vdW, a nonlocal van der Waals functional, with spin. DFT starts from a learned potential's guess (PET-MAD or PET-OMat) where that lies near the starting structure, and from the starting structure too where the guess goes far. A few collinear magnetic orders are tried wherever a moment survives, and the relaxation keeps the starting symmetry unless such an order lowers it. All this is at 0 K, for perfectly ordered crystals, without zero-point energy, spin–orbit coupling or a Hubbard U. VASP gives the energies, forces and stresses, and our own optimiser moves the atoms and the cell, with the stress corrected for the finite cutoff."}, "values": {"volume_Å3_per_atom": 22.19, "density_g_per_cm3": 5.45, "formation_energy_eV_per_atom": -0.448, "band_gap_eV": 0.0, "magnetic_order": "none"}, "structure": {"cell": {"a": 5.635, "c": 11.179}, "sites": [["Cu", "4a", 0, 0, 0], ["Ga", "4b", 0, 0, 0.5], ["Se", "8d", 0.2433, 0.25, 0.125]], "relaxed_in": "optB86b-vdW", "starting_structure": "a measured one from the Crystallography Open Database", "before_relaxation": {"space_group": "I-42d", "cell": {"a": 5.619, "c": 11.026}, "sites": [["Cu", "4a", 0, 0, 0], ["Ga", "4b", 0, 0, 0.5], ["Se", "8d", 0.2506, 0.25, 0.125]]}}, "measured": ["Measured at 293 K: a = 5.619 Å and c = 11.026 Å (Souilah et al., Journal of Solid State Chemistry, 2010; COD 1563485). The relaxed volume is 2.0% larger. In the measured cell, the relaxed fractional coordinates put every atom within 0.05 Å of its measured place."], "notes_on_the_results": {"notes": ["Relaxed CuGaSe₂: space group I-42d, 8 atoms in the primitive cell, 22.19 Å³ per atom, 5.45 g/cm³", "Neighbours: Cu has 4 Se at 2.41 Å [CuSe₄ tetrahedron]. Ga has 4 Se at 2.46 Å [GaSe₄ tetrahedron]. Se has 2 Cu at 2.41 Å and 2 Ga at 2.46 Å. The shortest Cu–Cu distance is 3.97 Å, Cu–Ga 3.97 Å and Ga–Ga 3.97 Å.", "Formation energy: −0.448 eV per atom, from fcc Cu (space group Fm-3m), α-Ga (space group Cmce) and trigonal Se (space group P3_121).", "Magnetism: no moments. No lower state came from starting with parallel spins.", "Band gap (optB86b-vdW): none, or under 0.05 eV, as the valence and conduction bands touch or nearly do. They are at most 0.04 eV apart, and the search goes no further. The density of states at the Fermi level, averaged over about 0.1 eV, is under 0.02 per eV per atom."]}, "run_times": {"this_calculation": ["VASP, optB86b-vdW single point, 4 runs (8 atoms): from 22 s (32 k-points, spin-polarised, light settings) to 40 s (245 k-points) on 16 vCPUs (AMD EPYC), summing to 2.1 min.", "The learned potential PET-OMat, finite-difference Hessian to precondition DFT's relaxation (8 atoms): 10 s on 4 vCPUs (AMD EPYC).", "VASP, optB86b-vdW relaxation (8 atoms, 147 k-points, 3 steps): 2.0 min on 16 vCPUs (AMD EPYC).", "VASP, optB86b-vdW single point with band energies (8 atoms, 245 k-points, bands at 278 k-points): 3.2 min on 16 vCPUs (AMD EPYC).", "Together these used 1.9 vCPU-hours."]}}